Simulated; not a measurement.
{"formula": "K3Sn(HF2)F6", "space_group": "C2/c", "property": "electric field gradients and quadrupole couplings", "method": {"name": "r²SCAN", "program": "dft", "known_error": "In our tests on 74 crystals, 83 quadrupole couplings of various elements lay typically 10% from the measured ones, and within 25% four times in five, though small ones can be far off."}, "notes": ["The gradients are for atoms at rest. Vzz is the tensor's principal value of largest size. A coupling is the size of eQVzz/h, for the isotope's tabulated quadrupole moment Q (Stone, IAEA, INDC(NDS)-0833, 2021). A site's number counts its element's sites in the structure's order.", "Spin–orbit coupling is left out, which can move the gradients at and beside Sn. In our tests it moved some heavy elements' by next to nothing, and Bi's in Bi₂Se₃ by over half.", "Our tests had no ²H.", "The remaining notes are on the crystal's structure and ground state.", "The gap of a halide in r²SCAN is typically 25 to 35% too narrow, by our tests."], "structure": {"cell": {"a": 8.911, "b": 13.764, "c": 6.835, "beta": 86.55}, "sites": [["K", "4e", 0, 0.1502, 0.25], ["K", "8f", 0.2196, 0.3988, 0.2865], ["Sn", "4e", 0, 0.6798, 0.25], ["H", "4a", 0, 0, 0], ["F", "4e", 0, 0.5369, 0.25], ["F", "4e", 0, 0.8231, 0.25], ["F", "8f", 0.0365, 0.3179, 0.0335], ["F", "8f", 0.1249, 0.0149, 0.0046], ["F", "8f", 0.2181, 0.3168, 0.6794]], "relaxed_in": "r²SCAN", "starting_structure": "a measured one from the Crystallography Open Database"}, "values": {"sites": {"K1": {"Vzz_1e21_V_per_m2": 1.43, "asymmetry": 0.77, "Vzz_axis": "at 72° to its shortest bond (to F)", "isotope": "39K", "quadrupole_coupling_size_MHz": 2.09, "highest_NQR_line_MHz": 1.14}, "K2": {"Vzz_1e21_V_per_m2": -1.64, "asymmetry": 0.53, "Vzz_axis": "at 36° to its shortest bond (to F)", "isotope": "39K", "quadrupole_coupling_size_MHz": 2.39, "highest_NQR_line_MHz": 1.25}, "Sn": {"Vzz_1e21_V_per_m2": 2.09, "asymmetry": 0.54}, "H": {"Vzz_1e21_V_per_m2": 0.79, "asymmetry": 0.27, "isotope": "2H", "quadrupole_coupling_size_MHz": 0.054, "highest_NQR_line_MHz": 0.044}, "F1": {"Vzz_1e21_V_per_m2": 11.3, "asymmetry": 0.05}, "F2": {"Vzz_1e21_V_per_m2": 10.2, "asymmetry": 0.01}, "F3": {"Vzz_1e21_V_per_m2": 10.3, "asymmetry": 0.02}, "F4": {"Vzz_1e21_V_per_m2": 10.5, "asymmetry": 0.11}, "F5": {"Vzz_1e21_V_per_m2": 10.8, "asymmetry": 0.1}}}, "ground_state": {"method": "r²SCAN", "program": "dft", "energy_above_hull_meV_per_atom": 0, "magnetic_order": "none"}, "run_times": {"this_property": ["r²SCAN single point with electric field gradients (26 atoms, 96 k-points): 11 s on 16 vCPUs (AMD EPYC)."]}}